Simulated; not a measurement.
{"formula": "Cu2MgSnSe4", "space_group": "I-4", "property": "point defect", "of": {"defect": "Cu vacancy", "site": ["Cu", "2c", 0, 0.5, 0.25]}, "method": {"name": "HSE06 supercell at one k-point, with the atoms held where r²SCAN left them after a search in PBEsol, and corrected for its size", "program": "VASP 6.6.1, with our DFT code for the band gap and the permittivities, and pydefect 0.10.1 for the correction", "known_error": "This sort of defect wasn't checked systematically, but donors' levels deeper than 0.1 eV were 0.3 eV from measured ones on average, and anion vacancies' 0.5 eV."}, "notes": ["A shallow level's depth isn't the hybrid's own, since the model takes its mass and permittivity from the study in r²SCAN.", "The remaining notes are on the crystal's structure and ground state.", "r²SCAN puts Cu's and Ag's filled d levels too high, so such a compound's gap is typically 0.6 to 1.1 eV too narrow, and can close."], "caution": "Some of these results are doubtful; see the notes after them.", "values": {"host_band_gap_eV": 0.97, "stable_charges": [0, -1], "transition_levels": [{"charges": "0/-1", "above_valence_band_eV": 0.05, "below_conduction_band_eV": 0.92, "kind": "shallow acceptor"}]}, "structure": {"cell": {"a": 5.754, "c": 11.597}, "sites": [["Cu", "2a", 0, 0, 0], ["Cu", "2c", 0, 0.5, 0.25], ["Mg", "2b", 0, 0, 0.5], ["Sn", "2d", 0, 0.5, 0.75], ["Se", "8g", 0.2267, 0.25, 0.1239]], "relaxed_in": "r²SCAN", "starting_structure": "a calculated one from the Open Quantum Materials Database"}, "ground_state": {"method": "r²SCAN", "program": "our DFT code", "energy_above_hull_meV_per_atom": 21, "magnetic_order": "none"}, "notes_on_the_results": {"notes": ["Charges from +1 to −1 were calculated, in a supercell of 48 atoms whose images lie 10.8 Å apart. There, at one mean-value k-point, away from Γ, VASP relaxed seven defect structures with PBEsol, and then, with r²SCAN, the best at each charge that the defect held. A relaxation stops, often at its first step in the second functional, once it is predicted to gain under 4 meV more in the first or 8 meV in the second, and that gain is counted. One that runs out of steps may have up to 50 meV left. The size correction (after Kumagai and Oba) uses a static permittivity of 12.0 to 12.1 by axis, from our DFT code's perturbation theory with r²SCAN. That functional gives this crystal a direct gap of only 0.27 eV, so the permittivity is a rough one, from a coarse k-mesh that avoids the points of high symmetry. Of two sites it is on the one that is lowest at a charge of −1, by 0.04 eV in PBEsol. Its other charges were started only there, and on another site its levels may differ.", "VASP then ran HSE06 on two of the defect's structures and on the perfect cell, with the atoms held. Those are the states that were stable in r²SCAN or might become so, and the hybrid hasn't tested any other charge. The valence-band top is the perfect cell's highest level, moved by r²SCAN's step from its k-point to the true top, and the gap of 1.0 eV is HSE06's by our DFT code. These values leave out spin–orbit coupling, which narrows the ground state's gap by 0.03 eV.", "As the Fermi level rises through the gap, the defect's charge goes from 0 to −1. (0/−1) is shallow: no deeper state of its hole was found, and a hydrogen-like model with a calculated band mass of 0.52 free-electron masses binds it by roughly 0.049 eV. No positive state was found to be stable in the gap.", "Counting from the valence-band top, the study from r²SCAN's energies, in the same gap, has (0/−1) shallow, about 0.049 eV from the valence-band top by a hydrogen-like model.", "At a charge of −1, its 4 nearest Se (at first 2.43 Å away) move about 0.05 Å inwards.", "In HSE06 some of the charge is in a band at a charge of 0, so that state is left out.", "These further numbers aren't settled. A state at a charge of 0 isn't counted, since some of the charge is in a band. If it is counted, then by HSE06's own states, at 0 and −1, (0/−1) lies 0.00 eV above the valence-band top. The energy of so spread a hole depends on the cell. At its one k-point, the perfect crystal's highest filled level lies 0.23 eV below the valence-band top, and the hole gains up to 0.11 eV by exchange with itself."]}, "run_times": {"this_property": ["Our DFT code, r²SCAN single point (8 atoms, 4×4×4 k-mesh): 11 s on 4 vCPUs (AMD EPYC).", "Our DFT code, HSE06 single point with band energies, 2 runs (8 atoms, 75 k-points): 57 s (bands at 1 k-point) and 78 s (bands at 3 k-points) on 16 vCPUs (AMD EPYC).", "Our DFT code, HSE06 single point (8 atoms, 75 k-points): 39 s on 16 vCPUs (AMD EPYC).", "Our DFT code, r²SCAN single point with band energies (8 atoms, 5×5×5 k-mesh, bands at 4 k-points): 13 s on 4 vCPUs (AMD EPYC).", "Our DFT code, r²SCAN DFPT permittivity and Born charges with their ground state (8 atoms, 4×4×4 k-mesh): 3.1 min on 16 vCPUs (AMD EPYC).", "Our DFT code, r²SCAN DFPT Γ-point phonons with their ground state (8 atoms, 4×4×4 k-mesh): 12 min on 16 vCPUs (AMD EPYC).", "pydefect, finite-size charge corrections, 7 runs: 2 to 4 s each on 4 vCPUs, summing to 18 s.", "Its runs, timed or not, include those on the perfect crystal, and the semilocal search for the defect's structures."]}}